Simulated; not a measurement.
{"formula": "Gd2Re3B6", "space_group": "C2/c", "property": "orbital make-up of the electronic states", "method": {"name": "r²SCAN, with Löwdin's projections of the states", "program": "our DFT code", "known_error": "In our tests on 61 crystals, our DFT code and VASP agreed within 0.05 eV on a centre and 1 point on a share nine times in ten, but another choice of orbitals often changes a share by 10 to 60% of itself, and typically moves a centre by 0.1 eV, or by 0.3 for an early metal's d and 0.7 for a metal's p."}, "notes": ["Our DFT code projects the states on free atoms' orbitals, made orthogonal by Löwdin's method, and our own script averages over energy, so counts and shares are approximate.", "A shell's centre is the mean energy of the middle 80% of its filled states, over all its element's atoms, and its marks are the means around their 10% and 90% points. Its count includes its share of the bonds, so a formally empty shell has one too.", "r²SCAN puts Gd's filled 4f states about 3 eV too high, and its empty ones too low.", "Energies are from the Fermi level, and states are counted down to −12 eV, or −17 for Gd 5d and B 2p. A shell may have gaps between its marks, so its centre is a mean and needn't be a level. Weight in a distant band can pull a mark far out, and the centre too.", "Densities of states are of both spins, and are converged to about 5%, except beside narrow peaks and in dips. Those at the Fermi level are averaged over about 0.1 eV, so beside a steep edge they take in its tail.", "The rest of the states lies in shells that aren't named, such as most elements' outer s, or in no orbital, as between the atoms. Most metals' empty p shells aren't projected on, so their neighbours' counts and shares take in part of that weight.", "The d shell of Gd is wide enough to take in part of the neighbours' states, so its weight in the filled states and at the Fermi level can be too high.", "These states are calculated without spin–orbit coupling, which would split Gd 4f and Re 5d.", "The remaining notes are on the crystal's structure and ground state.", "r²SCAN can choose the wrong magnetic order in a metal."], "caution": "The crystal's structure or ground state is in some doubt; see the notes after the results.", "values": {"filled_shells": {"Gd 5d": {"electrons_per_atom": 2.1, "centre_eV": -3.28, "lower_mark_eV": -8.8, "upper_mark_eV": -0.7}, "Gd 4f": {"electrons_per_atom": 7.1, "centre_eV": -4.71, "lower_mark_eV": -4.9, "upper_mark_eV": -4.5}, "Re 5d": {"electrons_per_atom": 5.8, "centre_eV": -3.41, "lower_mark_eV": -7.1, "upper_mark_eV": -0.7}, "B 2p": {"electrons_per_atom": 2.5, "centre_eV": -4.59, "lower_mark_eV": -9.0, "upper_mark_eV": -1.6}}, "states_at_the_fermi_level_per_eV_per_atom": 0.36, "mean_states_per_eV_per_atom_in_ranges_from_the_fermi_level": {"−1.5 to 0 eV": 0.39, "−0.3 to 0 eV": 0.41, "0 to 0.3 eV": 0.32, "0 to 1.5 eV": 0.3}, "shares_at_the_fermi_level_percent": {"Re 5d": 59, "B 2p": 18, "Gd 5d": 15, "Gd 4f": 3, "the rest": 6}, "states_at_the_fermi_level_per_eV_per_atom_of_its_element": {"Gd 5d": 0.31, "Gd 4f": 0.054, "Re 5d": 0.79, "B 2p": 0.12}}, "structure": {"cell": {"a": 6.779, "b": 10.438, "c": 7.507, "beta": 91.06}, "sites": [["Gd", "8f", 0.229, 0.1728, 0.1761], ["Re", "4e", 0, 0.9131, 0.25], ["Re", "8f", 0.1014, 0.4086, 0.4114], ["B", "8f", 0.1039, 0.0462, 0.4655], ["B", "8f", 0.1271, 0.2138, 0.5207], ["B", "8f", 0.1995, 0.4517, 0.1307]], "relaxed_in": "r²SCAN", "starting_structure": "a calculated one from the Open Quantum Materials Database"}, "ground_state": {"method": "r²SCAN", "program": "our DFT code", "energy_above_hull_meV_per_atom": 0, "magnetic_order": "ferromagnetic", "kind_of_order_is_decided_in_this_method": false}, "notes_on_the_results": {"notes": ["Within 1.5 eV of the Fermi level the density of states, per eV and atom and averaged over about 0.1 eV, is highest (0.44) at −0.25 eV. Within 1.5 eV of the Fermi level it is lowest (0.23) at +0.40 eV.", "The remaining notes are on the crystal's structure and ground state.", "The magnetic order is undecided, since the lowest states are too close to rank with confidence."]}, "run_times": {"this_property": ["Our DFT code, r²SCAN single point with density of states (22 atoms, 180 k-points, 1,296-point k-mesh for the density of states, spin-polarised): 3.5 min on 16 vCPUs (AMD EPYC)."]}}